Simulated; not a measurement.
{"formula": "Rb3PaPu3Se8", "space_group": "R-3m", "property": "a calculation that gave no result", "of": {"calculation": "a fit to the energies of spin orders", "settings": {"transition": "Curie"}}, "method": {"name": "a fit to the energies of spin orders, for the crystal as relaxed in r²SCAN+rVV10", "program": "The DFT code for the ground state"}, "notes": ["The remaining notes are on the crystal's structure and ground state.", "Few compounds of Pa have been made, so a missing competing phase is likelier than usual.", "A partly filled 5f shell has several states in r²SCAN, and a calculation can end in one that is up to 0.1 eV per atom above the lowest, with another gap and another ranking of the magnetic orders.", "The ground state's moments on protactinium and plutonium are the spins alone, without the orbital moments that spin–orbit coupling brings. The real moments on protactinium and plutonium, and their order, may be quite different, or they may vanish.", "r²SCAN puts the filled 5f levels of protactinium and plutonium too high and the empty ones too low, so the real gap may be much wider than r²SCAN's.", "r²SCAN+rVV10 can choose the wrong magnetic order, or give one to a crystal that really has none."], "caution": "The crystal's structure or ground state is in some doubt; see the notes after the results.", "structure": {"cell": {"a": 8.549, "c": 23.882}, "sites": [["Rb", "9d", 0.5, 0, 0.5], ["Pa", "3a", 0, 0, 0], ["Pu", "9e", 0.5, 0, 0], ["Se", "6c", 0, 0, 0.2675], ["Se", "18h", 0.1627, 0.8373, 0.0651]], "relaxed_in": "r²SCAN+rVV10", "starting_structure": "a calculated one from the Alexandria database"}, "ground_state": {"method": "r²SCAN+rVV10", "program": "dft", "energy_above_hull_meV_per_atom": 3, "magnetic_order": "ferromagnetic", "kind_of_order_is_decided_in_this_method": false}, "notes_on_the_results": {"notes": ["The calculation in r²SCAN+rVV10 gave no ordering temperature. The couplings were to be fitted to the energies of collinear orders. 14 runs were made, in cells of up to 30 atoms, of which 6 are left out, for moments that changed their sizes or directions. The k-meshes have 18 to 50 points. That leaves too few to fix the couplings, so there are no values. Spins that turn over or change size with their order don't follow a Heisenberg model.", "The remaining notes are on the crystal's structure and ground state.", "The magnetic order is undecided, since the lowest states are too close to rank with confidence."]}, "run_times": {"this_calculation": ["r²SCAN+rVV10 single point, 14 runs (spin-polarised): from 66 s (15 atoms, 50 k-points) to 16 min (30 atoms, 24 k-points) on 16 vCPUs, summing to 76 min."]}}